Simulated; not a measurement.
{"material": "amorphous HfSiO₄", "defect": "Mo in place of Hf", "method": "These results are calculated by density functional theory, in the hybrid HSE06 unless a key names another functional. The film is modelled by 6 periodic cells, with no surface, which were chosen from 8 for a low energy, a wide gap and few dangling bonds. First the learned potential PET-MAD-S 1.6 quenched them from the melt at about 70 K/ps, with springs to keep hot anions from pairing. r²SCAN then aged each by keeping whichever of over 100 local disturbances lowered it, and r²SCAN+rVV10 relaxed it to zero stress. Plain r²SCAN then relaxed its atoms once more. Each site is a random Hf atom of a cell. The film only relaxes about the defect, and isn't melted or annealed with it, so an impurity that was there during growth may be bonded otherwise. Our plane-wave PAW DFT code relaxed each charge at fixed volume and spin, first in r²SCAN (500 eV) from distorted starts and from the neighbouring charges' structures, and then in HSE06 (450 eV) from the best of those, at Γ. Spin–orbit coupling and zero-point motion are left out. Charged cells have Kumagai and Oba's correction, and vertical levels that of Gake et al., both in our own code, with the film's dielectric constants from perturbation theory in r²SCAN, at Γ in one to three of its cells.", "known_error": "In our tests, mostly on vacancies, H and main-group guests in oxides and nitrides, a site's thermodynamic level in HSE06 moved by 0.05 eV in VASP at the same structures (root mean square), by 0.2 in a cell four times as large, and by 0.2 with 60% more starts, which moved a mean of six sites by 0.1. Most hardly moved, and a few by 1 eV or more. Those starts moved HSE06's vertical levels by 0.4 eV, and formation energies in both HSE06 and r²SCAN by 0.2, apart from two sites in Si₃N₄. Where we compared them, HSE06's gaps of such cells lay from about 1.5 eV under measured ones (SiO₂ and AlN) to about 1 over (Nb₂O₅), so whether a level near an edge is in a real film's gap isn't settled.", "check_against_measurements": "In HSE06, eleven vertical levels in amorphous oxides were 0.9 eV from measured absorption, photoemission and detrapping energies (root mean square), which misses our bar of 0.6, though an absorption also has the attraction that these leave out. The error in a change was 1.2 eV, against 2.1 for predicting none. HSE06's thermodynamic levels in two silicate glasses failed against redox potentials in melts: under 80% of pairs were in order, and changes were worse than predicting none. A melt compensates each charge and these cells don't, and the errors follow the defect's charge, by about 1 eV for each unit.", "definitions": "A level is the Fermi level at which two relaxed charges are equal in energy, whatever barrier lies between them. A vertical level keeps the atoms of its first charge, and has no attraction between electron and hole. Each method's edges are its own highest filled and lowest empty levels of the same cell with nothing added. They can be tail states, and they and the film's own traps can lie on the miscoordinated atoms that a fast quench leaves. U is the level at which a charge gains an electron less that at which it loses one. It is given only at sites where every carrier is on or beside the defect, and the spin on the Mo changes in both steps with no bond between anions made or broken, so its mean needn't be the difference of the mean levels. A carrier counts as spread if under about half of it lies in a sphere of 15 atoms' volume. So small a cell can't hold a shallow, hydrogen-like state. A state with no unpaired electron is spin-restricted. Each method has its own state of each charge, which is the lowest that it found, except that one with a spread carrier has to be 0.7 eV lower to count, and one with a carrier trapped elsewhere 0.5 eV. Charges that weren't tried can be lower, as the film itself can trap further carriers. A bond is any contact within 0.45 Å of the covalent radii's sum that no third atom bridges at over 80°. Formation energies have the Fermi level at the method's own valence edge, and exchange atoms with bcc Mo and hcp Hf. They leave out what the glass itself gained, where undoing the defect shows a gain. If the Mo held all the change, its formal valence would be the charge plus 4. An atom's spin or share is that in its Voronoi cell.", "charges_tried": ["+2", "+1", "0", "−1"], "site": "1 of 6", "place_angstrom": [10.59, 7.65, 10.1], "bonds_of_the_Hf_that_was_there_in_r2scan": "O at 1.93, O at 1.94, O at 2.14, O at 2.17, O at 2.21, O at 2.32 Å", "the_host_cells_atoms_by_number_of_bonds_in_r2scan": {"Hf": {"5": 2, "6": 12, "7": 2, "8": 2}, "O": {"2": 36, "3": 31, "4": 5}, "Si": {"4": 17, "5": 1}}, "structure_before_relaxing_made_from_the_r2scan_host": {"lattice_angstrom": [[11.572, 0.355, 0.356], [0.357, 11.033, -0.283], [0.352, -0.285, 11.253]], "positions_angstrom": {"Hf1": [3.25, 3.2, 6.67], "Hf2": [8.77, 5.44, 6.01], "Hf3": [0.59, 6.2, 6.61], "Hf4": [2.67, 8.62, 6.15], "Hf5": [2.84, 6.57, 9.41], "Hf6": [0.67, 9.71, -0.12], "Hf7": [3.5, 2.41, 3.36], "Hf8": [0.32, 1.63, 1.77], "Hf9": [6.57, 3.13, 6.55], "Hf10": [3.47, 0.75, 0.31], "Hf11": [0.49, 3.52, 4.79], "Hf12": [5.27, 6.72, 6.67], "Hf13": [1.68, 0.74, 9.2], "Hf14": [11.48, 4.37, 10.07], "Hf15": [1.31, 0.48, 5.88], "Hf16": [6.05, 4.79, 9.26], "Hf17": [9.54, 1.51, 6.75], "O18": [0.95, 11.45, 3.17], "O19": [2.25, 2.2, 5.0], "O20": [1.36, 9.3, 1.7], "O21": [9.23, 7.22, 6.86], "O22": [10.44, 0.63, 1.52], "O23": [2.72, 4.37, 1.02], "O24": [3.57, 7.61, -0.39], "O25": [12.03, 2.6, 9.55], "O26": [6.79, 7.86, 6.3], "O27": [2.51, 6.87, 7.48], "O28": [1.27, 7.74, 10.05], "O29": [8.77, 8.81, 4.76], "O30": [7.35, 1.3, 6.93], "O31": [4.82, 6.25, 8.56], "O32": [0.79, 5.78, 1.98], "O33": [4.19, 7.6, 5.08], "O34": [7.98, 6.93, 1.69], "O35": [8.7, 7.55, 10.51], "O36": [-0.24, 2.93, 3.08], "O37": [8.14, 6.01, 4.29], "O38": [10.87, 5.4, 5.78], "O39": [4.35, 8.7, 7.47], "O40": [11.38, 2.32, 6.17], "O41": [5.96, 10.83, 7.88], "O42": [2.33, 1.64, 7.45], "O43": [4.88, 3.63, 7.69], "O44": [1.59, -0.82, 7.57], "O45": [10.54, 9.04, 8.75], "O46": [7.94, 2.31, 10.97], "O47": [0.63, 8.27, 6.69], "O48": [7.37, 4.51, 2.29], "O49": [1.61, 0.21, 11.35], "O50": [9.88, 5.38, 2.55], "O51": [4.13, 5.16, 5.46], "O52": [1.75, 9.58, 4.54], "O53": [8.53, -0.8, 2.84], "O54": [9.13, 0.39, 5.13], "O55": [3.86, 10.68, 9.33], "O56": [8.26, 9.83, 7.06], "O57": [7.31, 3.33, 8.68], "O58": [2.26, 4.65, 9.83], "O59": [8.8, 3.46, 6.42], "O60": [4.78, 4.02, 10.45], "O61": [3.35, 6.24, 2.9], "O62": [3.01, 2.12, 10.37], "O63": [1.59, 4.37, 6.51], "O64": [11.44, 6.11, 8.83], "O65": [4.05, 9.95, 0.64], "O66": [9.31, 1.62, 8.73], "O67": [11.15, 5.99, 11.46], "O68": [11.04, 9.53, 3.81], "O69": [12.18, 10.65, 9.55], "O70": [4.76, 1.98, 5.74], "O71": [7.08, 1.96, 2.25], "O72": [11.33, 11.1, 6.94], "O73": [7.05, 5.64, 10.69], "O74": [2.15, 4.15, 3.54], "O75": [9.59, 4.01, 9.84], "O76": [5.38, 1.24, 0.36], "O77": [3.33, -0.32, 5.83], "O78": [6.33, 10.63, 5.29], "O79": [10.3, 9.41, 0.4], "O80": [6.86, 3.3, 4.59], "O81": [6.02, 8.14, 0.68], "O82": [4.99, 3.48, 2.77], "O83": [5.7, 8.91, 9.7], "O84": [4.37, 0.65, 3.6], "O85": [2.46, 1.77, 1.84], "O86": [7.9, 0.17, 0.53], "O87": [1.85, 6.72, 5.0], "O88": [11.48, 3.96, 0.87], "O89": [6.81, 5.27, 6.91], "Si90": [6.59, 3.31, 3.01], "Si91": [7.07, 10.86, 6.71], "Si92": [3.26, 3.67, 10.72], "Si93": [2.26, 5.2, 2.3], "Si94": [9.12, -0.37, 1.41], "Si95": [0.91, 9.81, 3.16], "Si96": [11.12, 5.43, 1.56], "Si97": [4.96, 9.76, 8.54], "Si98": [8.31, 8.41, 6.26], "Si99": [9.52, 10.05, 4.04], "Si100": [4.74, 8.7, -0.11], "Si101": [7.26, 7.19, 0.26], "Si102": [11.75, 9.94, 8.05], "Si103": [6.94, 1.49, 0.7], "Si104": [8.58, 2.77, 9.56], "Si105": [3.35, 6.29, 4.53], "Si106": [4.61, 0.39, 5.17], "Si107": [8.31, 5.74, 2.7], "Mo108": [10.59, 7.65, 10.1]}}, "gap_in_hse06_ev": 5.88, "gap_in_r2scan_ev": 4.72, "levels": [{"charges": "+2/+1", "above_valence_edge_in_hse06_ev": 2.06, "below_conduction_edge_in_hse06_ev": 3.81, "above_valence_edge_in_r2scan_ev": 1.47}, {"charges": "+1/0", "above_valence_edge_in_hse06_ev": 2.83, "below_conduction_edge_in_hse06_ev": 3.05, "above_valence_edge_in_r2scan_ev": 2.17}, {"charges": "0/−1", "above_valence_edge_in_hse06_ev": 4.02, "below_conduction_edge_in_hse06_ev": 1.86, "above_valence_edge_in_r2scan_ev": 3.23}], "vertical_levels": [{"from_charge": "+2", "to_charge": "+1", "above_valence_edge_in_hse06_ev": 3.33, "below_conduction_edge_in_hse06_ev": 2.55}, {"from_charge": "+1", "to_charge": "+2", "above_valence_edge_in_hse06_ev": 0.71, "below_conduction_edge_in_hse06_ev": 5.17}, {"from_charge": "+1", "to_charge": "0", "above_valence_edge_in_hse06_ev": 4.08, "below_conduction_edge_in_hse06_ev": 1.8}, {"from_charge": "0", "to_charge": "+1", "above_valence_edge_in_hse06_ev": 1.62, "below_conduction_edge_in_hse06_ev": 4.26}, {"from_charge": "0", "to_charge": "−1", "above_valence_edge_in_hse06_ev": 5.39, "below_conduction_edge_in_hse06_ev": 0.49}, {"from_charge": "−1", "to_charge": "0", "above_valence_edge_in_hse06_ev": 2.63, "below_conduction_edge_in_hse06_ev": 3.25}], "u_by_charge_in_hse06_ev": {"+1": 0.76, "0": 1.19}, "states_in_hse06": [{"charge": "+2", "unpaired_electrons": 0, "lowest_of_the_charges_tried_at_fermi_levels": "below 2.06 eV", "formation_energy_in_r2scan_ev": 2.29, "correction_included_in_hse06_ev": 0.47, "bonds_of_the_added_Mo": "O at 1.73, O at 1.82, O at 1.89, O at 1.95, O at 2.10, O at 2.13 Å", "unpaired_electrons_tried_in_either_method": [0], "starts": {"HSE06": 1, "r²SCAN": 8}, "largest_force_ev_per_angstrom": 0.049, "relaxed_positions_of_atoms_that_moved_over_0.15_angstrom": {"Hf5": [3.09, 6.41, 9.44], "O24": [3.49, 7.9, -0.49], "O25": [11.99, 2.54, 9.7], "O28": [1.04, 7.59, 10.14], "O31": [4.95, 6.41, 8.5], "O35": [8.96, 7.39, 10.52], "O45": [10.59, 8.86, 8.95], "O58": [1.95, 4.66, 9.9], "O60": [4.35, 4.67, 10.19], "O64": [11.25, 6.24, 8.94], "O65": [4.26, 10.06, 0.65], "O75": [9.54, 4.02, 9.7], "O81": [6.09, 8.12, 0.5], "Si92": [3.1, 3.78, 10.7], "Si100": [4.81, 8.81, -0.19]}}, {"charge": "+1", "unpaired_electrons": 1, "carriers": "on or beside the defect", "lowest_of_the_charges_tried_at_fermi_levels": "above 2.06 eV and below 2.83 eV", "formation_energy_in_r2scan_ev": 3.76, "correction_included_in_hse06_ev": 0.08, "bonds_of_the_added_Mo": "O at 1.75, O at 1.85, O at 2.05, O at 2.08, O at 2.08, O at 2.15 Å", "atoms_with_most_spin": [{"atom": "Mo108", "spin": 0.77}, {"atom": "O35", "spin": 0.12, "from_the_added_atom_angstrom": 1.9, "bonds": "Si at 1.65, Mo at 1.85 Å"}], "unpaired_electrons_tried_in_either_method": [1], "starts": {"HSE06": 1, "r²SCAN": 8}, "largest_force_ev_per_angstrom": 0.025, "relaxed_positions_of_atoms_that_moved_over_0.15_angstrom": {"O35": [8.93, 7.39, 10.53], "O45": [10.67, 8.9, 8.92], "O81": [6.15, 8.2, 0.56]}}, {"charge": "0", "unpaired_electrons": 2, "carriers": "on or beside the defect", "lowest_of_the_charges_tried_at_fermi_levels": "above 2.83 eV and below 4.02 eV", "formation_energy_in_r2scan_ev": 5.94, "bonds_of_the_added_Mo": "O at 1.87, O at 1.87, O at 2.12, O at 2.15, O at 2.17, O at 2.19 Å", "atoms_with_most_spin": [{"atom": "Mo108", "spin": 1.54}, {"atom": "O45", "spin": 0.11, "from_the_added_atom_angstrom": 1.9, "bonds": "Si at 1.69, Mo at 1.87 Å"}], "unpaired_electrons_tried_in_either_method": [0, 2], "starts": {"HSE06": 1, "r²SCAN": 11}, "largest_force_ev_per_angstrom": 0.031, "relaxed_positions_of_atoms_that_moved_over_0.15_angstrom": {"O35": [8.9, 7.46, 10.56], "O45": [10.66, 8.93, 8.79], "O81": [6.12, 8.19, 0.59]}}, {"charge": "−1", "unpaired_electrons": 3, "carriers": "on or beside the defect", "lowest_of_the_charges_tried_at_fermi_levels": "above 4.02 eV", "formation_energy_in_r2scan_ev": 9.16, "correction_included_in_hse06_ev": 0.27, "bonds_of_the_added_Mo": "O at 1.96, O at 2.02, O at 2.15, O at 2.18, O at 2.22, O at 2.30 Å", "atoms_with_most_spin": [{"atom": "Mo108", "spin": 2.37}, {"atom": "O35", "spin": 0.14, "from_the_added_atom_angstrom": 2.0, "bonds": "Si at 1.58, Mo at 1.96 Å"}, {"atom": "O45", "spin": 0.13, "from_the_added_atom_angstrom": 2.0, "bonds": "Si at 1.59, Mo at 2.02 Å"}], "unpaired_electrons_tried_in_either_method": [1, 3], "starts": {"HSE06": 1, "r²SCAN": 14}, "largest_force_ev_per_angstrom": 0.027, "relaxed_positions_of_atoms_that_moved_over_0.15_angstrom": {"O44": [1.77, -0.69, 7.46], "O45": [10.27, 9.05, 8.86], "O47": [0.6, 8.27, 6.89], "O69": [12.23, 10.53, 9.47], "O77": [3.38, -0.22, 5.61], "O84": [4.5, 0.81, 3.51], "Si102": [11.45, 9.85, 8.15], "Si106": [4.69, 0.49, 5.07], "Mo108": [10.7, 7.6, 10.21]}}]}